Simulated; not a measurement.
{"formula": "NaAgHgCl4", "space_group": "Imma", "property": "band gap", "method": {"name": "HSE06, without phonons or spin–orbit coupling, but for the values that name the coupling", "program": "dft", "known_error": "In our tests on 80 compounds of Cu or Ag, HSE06 missed the measured gap by 0.35 eV on average, and was usually too narrow."}, "notes": ["HSE06's band edges were sought on its k-mesh, at points where the ground state's bands lie at or near their edges, and where its own levels pointed to a narrower gap. So a place that symmetry doesn't fix is usually taken from those bands, and is only rough.", "The change that spin–orbit coupling makes to the gap is from HSE06 made self-consistent with it.", "Coordinates of k are in the reciprocal axes of the conventional cell."], "caution": "The crystal's structure or ground state is in some doubt; see the notes after the results.", "values": {"band_gap_eV": 2.24, "gap_type": "indirect, but nearly direct", "valence_top_at": "near k = (0.16, 0, 0)", "conduction_bottom_at": "Γ", "least_direct_gap_eV": 2.25, "least_direct_gap_at": "Γ", "band_gap_with_spin_orbit_eV": 2.22, "least_direct_gap_with_spin_orbit_eV": 2.23}, "structure": {"cell": {"a": 8.427, "b": 8.418, "c": 9.16}, "sites": [["Na", "4a", 0, 0, 0], ["Ag", "4c", 0.25, 0.25, 0.25], ["Hg", "4e", 0, 0.25, 0.6532], ["Cl", "8h", 0, 0.0381, 0.2961], ["Cl", "8i", 0.2094, 0.25, -0.035]], "relaxed_in": "r²SCAN+rVV10", "starting_structure": "a calculated one from the Alexandria database"}, "ground_state": {"method": "r²SCAN+rVV10", "program": "dft", "energy_above_hull_meV_per_atom": 24, "band_gap_eV": 1.33, "band_gap_with_spin_orbit_eV": 1.3, "magnetic_order": "none"}, "notes_on_the_results": {"notes": ["At their nearest, the two edges' k-points lie 0.12 Å⁻¹ apart.", "The remaining notes are on the crystal's structure and ground state.", "The crystal's relaxation moved far from the starting structure."]}, "run_times": {"this_property": ["HSE06 single point with band energies, 2 runs (14 atoms): 17 s (16 k-points, bands at 1 k-point) and 55 s (4×4×4 k-mesh, bands at 2 k-points) on 16 vCPUs (Intel Xeon).", "HSE06+SOC single point with band energies (14 atoms, 16 k-points, bands at 1 k-point): 61 s on 32 vCPUs (Intel Xeon).", "Together these used 52 vCPU-minutes."]}}